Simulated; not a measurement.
{"formula": "V12AlSb3", "space_group": "Pmmm", "property": "Mössbauer parameters", "of": {"nucleus": "121Sb"}, "method": {"name": "r²SCAN", "program": "dft", "known_error": "In our tests its isomer shifts missed 16 measured ones by 0.5 mm/s on average, and its quadrupole couplings missed 83 measured ones of various elements, three of them Sb's, by 10% in the median."}, "notes": ["The parameters are for atoms at rest. Velocities are for the γ ray of 37.13 keV. The coupling is eQVzz, for the ground level's tabulated quadrupole moment Q of −543 mb (Stone, IAEA, INDC(NDS)-0833, 2021). A site's number counts its element's sites in the structure's order.", "The hyperfine field rests on the calculated magnetic order, leaves out its orbital and dipolar parts, and isn't given as a value. At Sb in Pd₂MnSb it was 15% too large (Phys. Rev. C 13, OSTI 7362589).", "The isomer shift is against InSb, from the density at the nucleus by a straight line that is fitted to the measured shifts of 16 sites. In our tests that line put InSb itself at +0.47 mm/s, and not at zero. How well it ranks similar crystals hasn't been tested.", "Spin–orbit coupling is left out, which can move the gradients at and beside Sb. In our tests it moved some heavy elements' by next to nothing, and Bi's in Bi₂Se₃ by over half.", "The gradients are those of the magnetic state, whose order, uneven filling of the orbitals or slight distortion can give a site a gradient or an asymmetry that the structure's symmetry forbids."], "caution": "The crystal's structure or ground state is in some doubt; see the notes after the results.", "structure": {"cell": {"a": 4.89, "b": 4.894, "c": 9.712}, "sites": [["V", "2i", 0.2669, 0, 0], ["V", "2j", 0.2511, 0, 0.5], ["V", "2r", 0, 0.5, 0.1191], ["V", "2r", 0, 0.5, 0.3745], ["V", "4v", 0.5, 0.2542, 0.2441], ["Al", "1f", 0.5, 0.5, 0], ["Sb", "1h", 0.5, 0.5, 0.5], ["Sb", "2q", 0, 0, 0.2488]], "relaxed_in": "r²SCAN", "starting_structure": "a guess, made by putting other elements into another crystal's structure, and relaxing or resizing it with learned potentials"}, "values": {"sites": {"Sb1": {"isomer_shift_mm_per_s": 3.56, "quadrupole_coupling_mm_per_s": -0.69, "Vzz_1e21_V_per_m2": 1.57, "asymmetry": 0.03, "Vzz_axis": "along c", "contact_hyperfine_field_T": null}, "Sb2": {"isomer_shift_mm_per_s": 3.41, "quadrupole_coupling_mm_per_s": 0.26, "Vzz_1e21_V_per_m2": -0.59, "asymmetry": 0.75, "Vzz_axis": "along c", "contact_hyperfine_field_T": null}}, "mean_isomer_shift_mm_per_s": 3.46}, "ground_state": {"method": "r²SCAN", "program": "dft", "energy_above_hull_meV_per_atom": 31, "magnetic_order": "ferromagnetic", "kind_of_order_is_decided_in_this_method": false}, "notes_on_the_results": {"notes": ["At Sb1 the calculation gives a contact hyperfine field of −0.7 T, counted as positive along the crystal's net spin moment.", "At Sb2 the calculation gives a contact hyperfine field of −1.7 T, counted as positive along the crystal's net spin moment.", "By Löwdin's projections, Sb1's valence shell holds 1.44 s and 3.80 p electrons, of which the p orbital along the axis of Vzz holds 1.26 electrons, and the two across it 1.27 each on average; Sb2's valence shell holds 1.45 s and 3.81 p electrons, of which the p orbital along the axis of Vzz holds 1.27 electrons, and the two across it 1.27 each on average. These counts move charge from anions to cations, so they compare only between sites with like neighbours, and to about 0.03 electron. In our tests an imbalance of under 0.2 electron followed the gradient poorly. In a few test crystals an s electron was worth about −19 mm/s of shift, and a p electron +1.", "The remaining notes are on the crystal's structure and ground state.", "The magnetic order is undecided, since the lowest states are too close to rank with confidence. DFT often gives a metal weak moments that the real one lacks, so this one's may not be real."]}, "run_times": {"this_property": ["r²SCAN single point with electric field gradients, 2 runs (16 atoms, spin-polarised): 77 s (392 k-points) and 2.1 min (800 k-points) on 16 vCPUs (AMD EPYC).", "r²SCAN single point (16 atoms, 392 k-points, spin-polarised): 79 s on 16 vCPUs (AMD EPYC).", "Together these used 76 vCPU-minutes."]}}